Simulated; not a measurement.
{"series": "Monolayers of α-In₂Se₃'s type, with S–X–Se–X–S from the bottom", "what_changes": "the element X", "about": "These values are gathered from the members' own records, and the series may have further members that aren't given here. A pair of members is compared in the methods that have both. The methods disagree on it if two put it in opposite orders, each by more than any stated margin, and it's otherwise too close to tell if one is within that margin. Signs are counted likewise. A percentage is null where the mean size is within the margin. Agreement between methods doesn't show that they're right.", "quantities": [{"quantity": "the size of the polarisation, in pC/m", "methods_and_checks": ["Plane-wave PAW DFT in VASP, for free-standing layers with static nuclei, each in its method's own structure. Any values in HSE06 or the RPA are instead single points on the r²SCAN+rVV10 structures. Each layer's type of structure is assumed, and it may never have been made in that form. The cell is hexagonal, with 5 atoms. In the polar form the planes are stacked as AbBcA from the bottom, so that the lower metal is fourfold and the upper one sixfold, and reversal swaps those. The polar shift is the middle anion's height over the metals' mean. A metal counts as sixfold if its second distance to that anion is under 1.38 times its first, unless both metals' are over 1.3 times and they have slid over 0.3 of the lattice constant from the stacking AbCaB. The barrier is the top of the path over the polar form, with that form's lattice held. Polarisations, energies and gaps weren't checked against measurements. r²SCAN+rVV10's polar displacements are 21% off those measured in bulk crystals."], "members": [{"member": "Al₂S₂Se (S–Al–Se–Al–S from the bottom)", "note": "In r²SCAN+rVV10, r²SCAN, PBEsol and LDA another form lies lower. In PBEsol and LDA its path has a deeper well, and so a climb that is greater than the barrier.", "r²SCAN+rVV10": 19.16, "r²SCAN": 19.12, "PBEsol": 17.52, "LDA": 17.75, "HSE06": 19.28}, {"member": "Ga₂S₂Se (S–Ga–Se–Ga–S from the bottom)", "note": "Its own record lists a doubt.", "r²SCAN+rVV10": 12.81, "r²SCAN": 12.68, "PBEsol": 11.68, "LDA": 11.93, "HSE06": 13.34}, {"member": "In₂S₂Se (S–In–Se–In–S from the bottom)", "note": "In r²SCAN+rVV10, r²SCAN, PBEsol and LDA another form lies lower. In r²SCAN+rVV10, r²SCAN, PBEsol and LDA its path has a deeper well, and so a climb that is greater than the barrier. In PBEsol and LDA its energies are single points with 18×18 k-points, which is finer than in most cases.", "r²SCAN+rVV10": 13.01, "r²SCAN": 12.92, "PBEsol": 11.76, "LDA": 11.99, "HSE06": 13.4}], "agreement": {"margin": 0.1, "all methods": {"on_each_member's_sign": {"agree": 3, "disagree": 0}, "on_each_pair's_order": {"agree": 2, "disagree": 0, "too_close_to_tell": 1}}, "r²SCAN against r²SCAN+rVV10": {"on_each_member's_sign": {"agree": 3, "disagree": 0}, "on_each_pair's_order": {"agree": 3, "disagree": 0}, "mean_difference": -0.0867, "mean_absolute_difference_as_percent_of_the_mean_size": 0.6, "mean_absolute_difference_in_changes_between_members_as_percent_of_their_mean_size": 1.4}, "PBEsol against r²SCAN+rVV10": {"on_each_member's_sign": {"agree": 3, "disagree": 0}, "on_each_pair's_order": {"agree": 2, "disagree": 0, "too_close_to_tell": 1}, "mean_difference": -1.34, "mean_absolute_difference_as_percent_of_the_mean_size": 8.9, "mean_absolute_difference_in_changes_between_members_as_percent_of_their_mean_size": 8.0}, "LDA against r²SCAN+rVV10": {"on_each_member's_sign": {"agree": 3, "disagree": 0}, "on_each_pair's_order": {"agree": 2, "disagree": 0, "too_close_to_tell": 1}, "mean_difference": -1.1, "mean_absolute_difference_as_percent_of_the_mean_size": 7.4, "mean_absolute_difference_in_changes_between_members_as_percent_of_their_mean_size": 8.3}, "HSE06 against r²SCAN+rVV10": {"on_each_member's_sign": {"agree": 3, "disagree": 0}, "on_each_pair's_order": {"agree": 2, "disagree": 0, "too_close_to_tell": 1}, "mean_difference": 0.347, "mean_absolute_difference_as_percent_of_the_mean_size": 2.3, "mean_absolute_difference_in_changes_between_members_as_percent_of_their_mean_size": 6.5}}}, {"quantity": "the barrier to uniform reversal with the lattice held, in meV per cell", "methods_and_checks": ["Plane-wave PAW DFT in VASP, for free-standing layers with static nuclei, each in its method's own structure. Any values in HSE06 or the RPA are instead single points on the r²SCAN+rVV10 structures. Each layer's type of structure is assumed, and it may never have been made in that form. The cell is hexagonal, with 5 atoms. In the polar form the planes are stacked as AbBcA from the bottom, so that the lower metal is fourfold and the upper one sixfold, and reversal swaps those. The polar shift is the middle anion's height over the metals' mean. A metal counts as sixfold if its second distance to that anion is under 1.38 times its first, unless both metals' are over 1.3 times and they have slid over 0.3 of the lattice constant from the stacking AbCaB. The barrier is the top of the path over the polar form, with that form's lattice held. Polarisations, energies and gaps weren't checked against measurements. r²SCAN+rVV10's polar displacements are 21% off those measured in bulk crystals."], "members": [{"member": "Al₂S₂Se (S–Al–Se–Al–S from the bottom)", "note": "In r²SCAN+rVV10, r²SCAN, PBEsol and LDA another form lies lower. In PBEsol and LDA its path has a deeper well, and so a climb that is greater than the barrier.", "r²SCAN+rVV10": 80.29, "r²SCAN": 94.36, "PBEsol": 36.8, "LDA": 37.16, "HSE06": 71.78}, {"member": "Ga₂S₂Se (S–Ga–Se–Ga–S from the bottom)", "note": "Its own record lists a doubt.", "r²SCAN+rVV10": 70.39, "r²SCAN": 58.9, "PBEsol": 67.91, "LDA": 62.82, "HSE06": 56.51}, {"member": "In₂S₂Se (S–In–Se–In–S from the bottom)", "note": "In r²SCAN+rVV10, r²SCAN, PBEsol and LDA another form lies lower. In r²SCAN+rVV10, r²SCAN, PBEsol and LDA its path has a deeper well, and so a climb that is greater than the barrier. In PBEsol and LDA its energies are single points with 18×18 k-points, which is finer than in most cases.", "r²SCAN+rVV10": 15.68, "r²SCAN": 27.53, "PBEsol": 17.55, "LDA": 16.99, "HSE06": 32.13}], "agreement": {"margin": 0.5, "all methods": {"on_each_member's_sign": {"agree": 3, "disagree": 0}, "on_each_pair's_order": {"agree": 2, "disagree": 1}}, "r²SCAN against r²SCAN+rVV10": {"on_each_member's_sign": {"agree": 3, "disagree": 0}, "on_each_pair's_order": {"agree": 3, "disagree": 0}, "mean_difference": 4.81, "mean_absolute_difference_as_percent_of_the_mean_size": 22.5, "mean_absolute_difference_in_changes_between_members_as_percent_of_their_mean_size": 39.6}, "PBEsol against r²SCAN+rVV10": {"on_each_member's_sign": {"agree": 3, "disagree": 0}, "on_each_pair's_order": {"agree": 2, "disagree": 1}, "mean_difference": -14.7, "mean_absolute_difference_as_percent_of_the_mean_size": 28.8, "mean_absolute_difference_in_changes_between_members_as_percent_of_their_mean_size": 70.2}, "LDA against r²SCAN+rVV10": {"on_each_member's_sign": {"agree": 3, "disagree": 0}, "on_each_pair's_order": {"agree": 2, "disagree": 1}, "mean_difference": -16.5, "mean_absolute_difference_as_percent_of_the_mean_size": 31.3, "mean_absolute_difference_in_changes_between_members_as_percent_of_their_mean_size": 68.8}, "HSE06 against r²SCAN+rVV10": {"on_each_member's_sign": {"agree": 3, "disagree": 0}, "on_each_pair's_order": {"agree": 3, "disagree": 0}, "mean_difference": -1.98, "mean_absolute_difference_as_percent_of_the_mean_size": 23.3, "mean_absolute_difference_in_changes_between_members_as_percent_of_their_mean_size": 46.9}}}, {"quantity": "the energy with sixfold metals and the middle anion centred (AbCaB) over the polar form's, on that form's lattice, in meV per cell", "methods_and_checks": ["Plane-wave PAW DFT in VASP, for free-standing layers with static nuclei, each in its method's own structure. Any values in HSE06 or the RPA are instead single points on the r²SCAN+rVV10 structures. Each layer's type of structure is assumed, and it may never have been made in that form. The cell is hexagonal, with 5 atoms. In the polar form the planes are stacked as AbBcA from the bottom, so that the lower metal is fourfold and the upper one sixfold, and reversal swaps those. The polar shift is the middle anion's height over the metals' mean. A metal counts as sixfold if its second distance to that anion is under 1.38 times its first, unless both metals' are over 1.3 times and they have slid over 0.3 of the lattice constant from the stacking AbCaB. The barrier is the top of the path over the polar form, with that form's lattice held. Polarisations, energies and gaps weren't checked against measurements. r²SCAN+rVV10's polar displacements are 21% off those measured in bulk crystals."], "members": [{"member": "Al₂S₂Se (S–Al–Se–Al–S from the bottom)", "note": "In r²SCAN+rVV10, r²SCAN, PBEsol and LDA another form lies lower. In PBEsol and LDA its path has a deeper well, and so a climb that is greater than the barrier.", "r²SCAN+rVV10": 109.91, "r²SCAN": 149.02, "PBEsol": -48.52, "LDA": -51.28, "HSE06": 109.77}, {"member": "Ga₂S₂Se (S–Ga–Se–Ga–S from the bottom)", "note": "Its own record lists a doubt.", "r²SCAN+rVV10": 316.81, "r²SCAN": 365.54, "PBEsol": 212.31, "LDA": 202.07, "HSE06": 360.53}, {"member": "In₂S₂Se (S–In–Se–In–S from the bottom)", "note": "In r²SCAN+rVV10, r²SCAN, PBEsol and LDA another form lies lower. In r²SCAN+rVV10, r²SCAN, PBEsol and LDA its path has a deeper well, and so a climb that is greater than the barrier. In PBEsol and LDA its energies are single points with 18×18 k-points, which is finer than in most cases.", "r²SCAN+rVV10": -42.03, "r²SCAN": 15.06, "PBEsol": -59.07, "LDA": -82.17, "HSE06": 60.21}], "agreement": {"margin": 0.5, "all methods": {"on_each_member's_sign": {"agree": 1, "disagree": 2}, "on_each_pair's_order": {"agree": 3, "disagree": 0}}, "r²SCAN against r²SCAN+rVV10": {"on_each_member's_sign": {"agree": 2, "disagree": 1}, "on_each_pair's_order": {"agree": 3, "disagree": 0}, "mean_difference": 48.3, "mean_absolute_difference_as_percent_of_the_mean_size": 30.9, "mean_absolute_difference_in_changes_between_members_as_percent_of_their_mean_size": 5.0}, "PBEsol against r²SCAN+rVV10": {"on_each_member's_sign": {"agree": 2, "disagree": 1}, "on_each_pair's_order": {"agree": 3, "disagree": 0}, "mean_difference": -93.3, "mean_absolute_difference_as_percent_of_the_mean_size": 59.7, "mean_absolute_difference_in_changes_between_members_as_percent_of_their_mean_size": 39.4}, "LDA against r²SCAN+rVV10": {"on_each_member's_sign": {"agree": 2, "disagree": 1}, "on_each_pair's_order": {"agree": 3, "disagree": 0}, "mean_difference": -105.0, "mean_absolute_difference_as_percent_of_the_mean_size": 67.4, "mean_absolute_difference_in_changes_between_members_as_percent_of_their_mean_size": 33.7}, "HSE06 against r²SCAN+rVV10": {"on_each_member's_sign": {"agree": 2, "disagree": 1}, "on_each_pair's_order": {"agree": 3, "disagree": 0}, "mean_difference": 48.6, "mean_absolute_difference_as_percent_of_the_mean_size": 31.2, "mean_absolute_difference_in_changes_between_members_as_percent_of_their_mean_size": 28.5}}}, {"quantity": "the polar shift, in Å", "methods_and_checks": ["Plane-wave PAW DFT in VASP, for free-standing layers with static nuclei, each in its method's own structure. Any values in HSE06 or the RPA are instead single points on the r²SCAN+rVV10 structures. Each layer's type of structure is assumed, and it may never have been made in that form. The cell is hexagonal, with 5 atoms. In the polar form the planes are stacked as AbBcA from the bottom, so that the lower metal is fourfold and the upper one sixfold, and reversal swaps those. The polar shift is the middle anion's height over the metals' mean. A metal counts as sixfold if its second distance to that anion is under 1.38 times its first, unless both metals' are over 1.3 times and they have slid over 0.3 of the lattice constant from the stacking AbCaB. The barrier is the top of the path over the polar form, with that form's lattice held. Polarisations, energies and gaps weren't checked against measurements. r²SCAN+rVV10's polar displacements are 21% off those measured in bulk crystals."], "members": [{"member": "Al₂S₂Se (S–Al–Se–Al–S from the bottom)", "note": "In r²SCAN+rVV10, r²SCAN, PBEsol and LDA another form lies lower. In PBEsol and LDA its path has a deeper well, and so a climb that is greater than the barrier.", "r²SCAN+rVV10": 0.331, "r²SCAN": 0.331, "PBEsol": 0.347, "LDA": 0.345}, {"member": "Ga₂S₂Se (S–Ga–Se–Ga–S from the bottom)", "note": "Its own record lists a doubt.", "r²SCAN+rVV10": 0.338, "r²SCAN": 0.34, "PBEsol": 0.352, "LDA": 0.35}, {"member": "In₂S₂Se (S–In–Se–In–S from the bottom)", "note": "In r²SCAN+rVV10, r²SCAN, PBEsol and LDA another form lies lower. In r²SCAN+rVV10, r²SCAN, PBEsol and LDA its path has a deeper well, and so a climb that is greater than the barrier. In PBEsol and LDA its energies are single points with 18×18 k-points, which is finer than in most cases.", "r²SCAN+rVV10": 0.386, "r²SCAN": 0.389, "PBEsol": 0.401, "LDA": 0.399}], "agreement": {"margin": 0.01, "all methods": {"on_each_member's_sign": {"agree": 3, "disagree": 0}, "on_each_pair's_order": {"agree": 2, "disagree": 0, "too_close_to_tell": 1}}, "r²SCAN against r²SCAN+rVV10": {"on_each_member's_sign": {"agree": 3, "disagree": 0}, "on_each_pair's_order": {"agree": 2, "disagree": 0, "too_close_to_tell": 1}, "mean_difference": 0.00167, "mean_absolute_difference_as_percent_of_the_mean_size": 0.5, "mean_absolute_difference_in_changes_between_members_as_percent_of_their_mean_size": 5.5}, "PBEsol against r²SCAN+rVV10": {"on_each_member's_sign": {"agree": 3, "disagree": 0}, "on_each_pair's_order": {"agree": 2, "disagree": 0, "too_close_to_tell": 1}, "mean_difference": 0.015, "mean_absolute_difference_as_percent_of_the_mean_size": 4.3, "mean_absolute_difference_in_changes_between_members_as_percent_of_their_mean_size": 3.6}, "LDA against r²SCAN+rVV10": {"on_each_member's_sign": {"agree": 3, "disagree": 0}, "on_each_pair's_order": {"agree": 2, "disagree": 0, "too_close_to_tell": 1}, "mean_difference": 0.013, "mean_absolute_difference_as_percent_of_the_mean_size": 3.7, "mean_absolute_difference_in_changes_between_members_as_percent_of_their_mean_size": 3.6}}}, {"quantity": "the gap, in eV", "methods_and_checks": ["Plane-wave PAW DFT in VASP, for free-standing layers with static nuclei, each in its method's own structure. Any values in HSE06 or the RPA are instead single points on the r²SCAN+rVV10 structures. Each layer's type of structure is assumed, and it may never have been made in that form. The cell is hexagonal, with 5 atoms. In the polar form the planes are stacked as AbBcA from the bottom, so that the lower metal is fourfold and the upper one sixfold, and reversal swaps those. The polar shift is the middle anion's height over the metals' mean. A metal counts as sixfold if its second distance to that anion is under 1.38 times its first, unless both metals' are over 1.3 times and they have slid over 0.3 of the lattice constant from the stacking AbCaB. The barrier is the top of the path over the polar form, with that form's lattice held. Polarisations, energies and gaps weren't checked against measurements. r²SCAN+rVV10's polar displacements are 21% off those measured in bulk crystals."], "members": [{"member": "Al₂S₂Se (S–Al–Se–Al–S from the bottom)", "note": "In r²SCAN+rVV10, r²SCAN, PBEsol and LDA another form lies lower. In PBEsol and LDA its path has a deeper well, and so a climb that is greater than the barrier.", "r²SCAN+rVV10": 1.781, "r²SCAN": 1.816, "PBEsol": 1.342, "PBEsol with spin–orbit coupling": 1.211, "LDA": 1.289, "HSE06": 2.191}, {"member": "Ga₂S₂Se (S–Ga–Se–Ga–S from the bottom)", "note": "Its own record lists a doubt.", "r²SCAN+rVV10": 1.405, "r²SCAN": 1.375, "PBEsol": 0.946, "PBEsol with spin–orbit coupling": 0.82, "LDA": 0.948, "HSE06": 1.855}, {"member": "In₂S₂Se (S–In–Se–In–S from the bottom)", "note": "In r²SCAN+rVV10, r²SCAN, PBEsol and LDA another form lies lower. In r²SCAN+rVV10, r²SCAN, PBEsol and LDA its path has a deeper well, and so a climb that is greater than the barrier. In PBEsol and LDA its energies are single points with 18×18 k-points, which is finer than in most cases.", "r²SCAN+rVV10": 1.165, "r²SCAN": 1.149, "PBEsol": 0.748, "PBEsol with spin–orbit coupling": 0.649, "LDA": 0.715, "HSE06": 1.581}], "agreement": {"margin": 0.02, "all methods": {"on_each_member's_sign": {"agree": 3, "disagree": 0}, "on_each_pair's_order": {"agree": 3, "disagree": 0}}, "r²SCAN against r²SCAN+rVV10": {"on_each_member's_sign": {"agree": 3, "disagree": 0}, "on_each_pair's_order": {"agree": 3, "disagree": 0}, "mean_difference": -0.00367, "mean_absolute_difference_as_percent_of_the_mean_size": 1.9, "mean_absolute_difference_in_changes_between_members_as_percent_of_their_mean_size": 10.6}, "PBEsol against r²SCAN+rVV10": {"on_each_member's_sign": {"agree": 3, "disagree": 0}, "on_each_pair's_order": {"agree": 3, "disagree": 0}, "mean_difference": -0.438, "mean_absolute_difference_as_percent_of_the_mean_size": 30.2, "mean_absolute_difference_in_changes_between_members_as_percent_of_their_mean_size": 6.8}, "PBEsol with spin–orbit coupling against r²SCAN+rVV10": {"on_each_member's_sign": {"agree": 3, "disagree": 0}, "on_each_pair's_order": {"agree": 3, "disagree": 0}, "mean_difference": -0.557, "mean_absolute_difference_as_percent_of_the_mean_size": 38.4, "mean_absolute_difference_in_changes_between_members_as_percent_of_their_mean_size": 11.2}, "LDA against r²SCAN+rVV10": {"on_each_member's_sign": {"agree": 3, "disagree": 0}, "on_each_pair's_order": {"agree": 3, "disagree": 0}, "mean_difference": -0.466, "mean_absolute_difference_as_percent_of_the_mean_size": 32.2, "mean_absolute_difference_in_changes_between_members_as_percent_of_their_mean_size": 6.8}, "HSE06 against r²SCAN+rVV10": {"on_each_member's_sign": {"agree": 3, "disagree": 0}, "on_each_pair's_order": {"agree": 3, "disagree": 0}, "mean_difference": 0.425, "mean_absolute_difference_as_percent_of_the_mean_size": 29.3, "mean_absolute_difference_in_changes_between_members_as_percent_of_their_mean_size": 6.5}}}]}